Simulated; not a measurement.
{"title": "Diffusion of Na through NiAl, by Al vacancies", "series": ["Guests in NiAl, on the Al site", "Na in intermetallic compounds, on a host atom's site"], "method": "Plane-wave PAW DFT in our DFT code, in a neutral periodic cell of the ideal crystal, of fixed size, at 0 K, with no zero-point energy or spin–orbit coupling. The learned potential PET-OMat-S 1.0 proposed starting structures, and gives none of the values. r²SCAN relaxed them with quicker settings: a 2×2×2 k-mesh, a smearing of 0.2 eV, coarser grids, larger cores for a host's late metals, and plane waves that fade out around 390 eV. r²SCAN's energies are single points at those structures, on a 6×6×6 mesh (interpolated from a coarser one) with that cutoff at 510 eV and a search for lower electronic and magnetic states, and are extrapolated from a smearing of 0.1 eV to none. PBEsol, RPBE and optB86b-vdW gave single points on the coarse mesh, with spin only where r²SCAN has moments and with those structures stretched to each one's own lattice, and take r²SCAN's correction for the mesh.", "search": "The potential found 10 forms and tried 71 paths between them. r²SCAN then made 16 relaxations, screened the saddles that could matter by single points, and made 3 climbing-image elastic bands, from bent starts. No saddle's vibrations were calculated. The search allows one vacancy, within 5.2 Å of the guest, and at most one host atom on a wrong site, so it leaves out clusters of vacancies. This is diffusion through the perfect lattice, while in a real film grain boundaries are often much faster.", "definitions": "The migration barrier is the highest saddle of the lowest path found on which the guest can travel without end, over the defect's lowest form. The pair has to travel as a whole, so the vacancy must also get round the guest, or leave it and come back. A binding energy is positive where the two attract. The activation energies are the highest saddle over the lone guest on its site, with and without the cost of making the vacancy, and hold at low temperature while few guests are paired. But where a vacancy costs less than the binding energy, most guests on these sites are paired in equilibrium, so the one with equilibrium vacancies counts from the pair, and equals the migration barrier. Clusters aren't allowed for. A guest that prefers another sort of site has to pay that difference too. A removed host atom goes to a reservoir at either of two limits. Each is where the host meets that pure element (face-centred cubic Ni; face-centred cubic Al) or, if that comes first, where the other element's vacancies cost nothing. Each method has its own limits, which are named as in r²SCAN. These are outer bounds, which ignore antisites, the host's other compounds and any that the guest would form. A relaxation volume is by how much the defect would swell a free crystal, and directions are on the conventional cell's three axes.", "known_errors": "Against measurements, the main method's activation energies with equilibrium vacancies, taken at a pure element's chemical potential or midway between the two and not at these records' narrower limits, were 51% off on average (2.25 eV, and at worst 101% too high, for Mo in MoSi₂) for 10 cases in TiC, ZrC, NbC, NiAl, MoSi₂, TiSi₂, CoSi₂ and TiN, and 9 were too high. That misses our mark for the values. The other functionals erred alike. The cell's size and the search's limits explain a part. The rest, which wasn't tested, is probably that real samples are off stoichiometry, and diffuse by clusters of defects or along boundaries. So diffusion in a real film may be many decades faster. The barrier wasn't checked apart from the other terms. In tests, a final mesh 1.6 times as dense moved 9 barriers by 0.01 eV on average (0.4% of their size, and 0.03 eV at most), and 21 vacancies' formation energies by 0.03 eV on average (1.4% of their size, and 0.13 eV at most). Cells of twice the size moved 14 barriers by 0.09 eV on average (3.0% of their size, and 0.39 eV at most), and 12 vacancies' formation energies by 0.07 eV on average (2.3% of their size, and 0.29 eV at most). VASP in our DFT code's place moved 7 barriers by 0.01 eV on average (0.3% of their size, and 0.02 eV at most), and 4 vacancies' formation energies by 0.01 eV on average (0.3% of their size, and 0.02 eV at most). The search can miss a lower path or form. Of 53 routes that a test searched again, twice as hard and with other potentials, 4 ended with a saddle or a resting form over 0.1 eV lower, and 2 with one that much higher, by up to 23% of the barrier. Binding energies are less sure in proportion. The denser mesh moved 7 of them by 0.03 eV on average (9% of their size, and 0.06 eV at most), and the larger cells moved 10 by 0.04 eV (10%, and 0.14 eV at most).", "doubts": ["Some of these results are doubtful; see the notes after them."], "host": {"name": "NiAl", "structure": "CsCl type", "space_group": "Pm-3m (221)", "r²SCAN lattice constants, Å": [2.864, 2.864, 2.864], "r²SCAN bulk modulus, GPa": 176, "supercell": "108 sites, at least 12.15 Å from their images", "formation energy, eV per atom": {"r²SCAN": -0.67, "PBEsol": -0.67, "RPBE": -0.64, "optB86b-vdW": -0.66}, "r²SCAN mean Bader charges, e": {"Ni": -1.94, "Al": 1.94}, "r²SCAN chemical potentials, in eV from the pure elements'": {"Ni-rich": {"Ni": 0.0, "Al": -1.34}, "Al-rich (where Ni vacancies cost nothing)": {"Ni": -1.06, "Al": -0.29}}}, "values": {"migration barrier, eV": {"r²SCAN": 2.23, "PBEsol": 2.17, "RPBE": 1.87, "optB86b-vdW": 1.95}, "vacancy's formation energy, eV": {"against pure Al": {"r²SCAN": 2.3, "PBEsol": 2.22, "RPBE": 2.08, "optB86b-vdW": 2.13}, "Ni-rich": {"r²SCAN": 0.96, "PBEsol": 0.88, "RPBE": 0.81, "optB86b-vdW": 0.82}, "Al-rich (where Ni vacancies cost nothing)": {"r²SCAN": 2.01, "PBEsol": 2.0, "RPBE": 1.86, "optB86b-vdW": 1.88}}, "activation energy with equilibrium vacancies, eV": {"Ni-rich": {"r²SCAN": 2.93, "PBEsol": 2.8, "RPBE": 2.44, "optB86b-vdW": 2.55}, "Al-rich (where Ni vacancies cost nothing)": {"r²SCAN": 3.99, "PBEsol": 3.91, "RPBE": 3.48, "optB86b-vdW": 3.61}}, "the lone vacancy": "It rebuilds itself, which gains 0.47 eV in r²SCAN with the quicker settings. Empty or shared site: Ni. An atom of Ni stands on a site of Al.", "binding energy of the lowest pair, eV": {"r²SCAN": 0.25, "PBEsol": 0.25, "RPBE": 0.25, "optB86b-vdW": 0.22}, "activation energy at a fixed concentration of vacancies, eV": {"r²SCAN": 1.98, "PBEsol": 1.92, "RPBE": 1.62, "optB86b-vdW": 1.73}, "the path's highest hop that moves the guest": {"in which": "the guest moves 2.4 Å", "its top over the lowest pair, eV": {"r²SCAN": 1.09, "PBEsol": 1.19, "RPBE": 0.92, "optB86b-vdW": 1.06}}, "directions": "That barrier is for travel in all three dimensions.", "agreement": "r²SCAN, PBEsol, RPBE and optB86b-vdW put the migration barrier from 1.87 to 2.23 eV, a spread of 16% of r²SCAN's value."}, "rates": {"about": "Each is log₁₀ of a rate in s⁻¹, as ν exp(−E/kT) with that functional's energy. ν is 5.8 THz, the frequency in a sine-shaped well of the limiting hop's r²SCAN height, length and mass. That leaves out the entropy and the number of equivalent hops, which can add two or more decades, and an error of 0.1 eV is 0.75 decades at 400 °C.", "one pair's passages over the highest saddle": {"100 °C": {"r²SCAN": -17.4, "PBEsol": -16.5, "RPBE": -12.5, "optB86b-vdW": -13.6}, "400 °C": {"r²SCAN": -3.9, "PBEsol": -3.5, "RPBE": -1.2, "optB86b-vdW": -1.8}, "800 °C": {"r²SCAN": 2.3, "PBEsol": 2.6, "RPBE": 4.0, "optB86b-vdW": 3.6}}}, "the lowest form, in r²SCAN": {"form": "The guest is on a site of Al, 0.2 Å from its centre. Empty or shared site: Ni (2.3 Å from the guest). An atom of Ni (4.6 Å from the guest) stands on a site of Al.", "guest's nearest atoms' distances, Å": {"Ni": [2.58, 2.58, 2.58, 2.63, 2.63, 2.63, 2.73], "Al": [2.78, 2.79, 2.79, 2.96, 2.96, 2.96]}, "guest's Bader charge, e": 0.74, "guest's Bader volume, Å³": 6.7, "guest's moment, μB": 0.0, "relaxation volume, Å³": -1.1, "atoms around the guest (x y z from it, Å)": "Ni -1.41 1.41 -1.64; Ni 1.64 1.41 1.41; Ni -1.40 -1.65 1.41; Ni 1.59 -1.58 1.37; Ni 1.59 1.37 -1.58; Ni -1.38 -1.59 -1.58; Ni 1.58 -1.58 -1.58; Al 0.13 -0.13 2.78; Al -2.78 -0.13 -0.13; Al 0.13 2.78 -0.13; Al 0.10 -0.10 -2.95; Al 0.10 -2.96 -0.10; Al 2.96 -0.10 -0.10"}, "the highest saddle, in r²SCAN": {"on a hop in which": "an atom of Al moves 2.82 Å", "that atom's nearest atoms' distances, Å": {"Ni": [2.27, 2.28, 2.28, 2.28]}, "guest's nearest atoms' distances, Å": {"Ni": [2.54, 2.54, 2.58, 2.58, 2.64, 2.64, 2.65, 2.65], "Al": [2.83, 2.87, 2.9, 2.9, 2.97, 3.05]}, "guest's Bader charge, e": 0.74, "guest's Bader volume, Å³": 6.5, "guest's moment, μB": 0.0, "relaxation volume, Å³": 5.7, "atoms around the guest (x y z from it, Å)": "Ni -1.51 1.53 1.35; Ni -1.51 -1.53 1.35; Ni 1.52 1.71 1.19; Ni 1.52 -1.70 1.21; Ni 1.48 -1.50 -1.60; Ni -1.50 -1.46 -1.62; Ni -1.50 1.46 -1.62; Ni 1.48 1.50 -1.60; Al 2.83 0.00 -0.07; Al -2.86 0.00 -0.12; Al -0.04 -2.90 -0.15; Al -0.04 2.90 -0.16; Al 0.00 0.00 -2.97; Al 1.39 0.02 2.71"}, "path": {"about": "Energies here are r²SCAN's with the quicker settings, over form A, which is the lowest with the final ones. These hops can be repeated without end, and each round advances the guest by 1.65 Å along [1 -1 1] on average.", "forms": {"A": {"energy, eV": 0.0, "form": "The guest is on a site of Al, 0.2 Å from its centre. Empty or shared site: Ni (2.3 Å from the guest). An atom of Ni (4.6 Å from the guest) stands on a site of Al."}, "B": {"energy, eV": 0.05, "form": "The guest is on a site of Al, 0.32 Å from its centre. Empty or shared site: Ni (2.2 Å from the guest). An atom of Ni (2.7 Å from the guest) stands on a site of Al."}, "C": {"energy, eV": 0.67, "form": "The guest is on a site of Al, 0.23 Å from its centre. Empty site: Al (2.6 Å from the guest)."}, "D": {"energy, eV": 0.72, "form": "The guest is on a site of Al, 0.01 Å from its centre. Empty site: Al (4.0 Å from the guest)."}}, "hops": [{"from": "B", "to": "C", "in which": "an atom of Ni moves 2.63 Å", "top, eV": 1.53}, {"from": "C", "to": "D", "in which": "an atom of Al moves 2.82 Å", "top, eV": 2.21}, {"from": "D", "to": "C", "in which": "an atom of Al moves 2.82 Å", "top, eV": 2.21}, {"from": "C", "to": "C", "in which": "the guest moves 2.4 Å", "top, eV": 1.09}, {"from": "C", "to": "B", "in which": "an atom of Ni moves 2.63 Å", "top, eV": 1.53}]}, "notes_on_the_results": {"doubts": ["A host atom's hop limits the path, and atoms can take wrong sites well under its top. Cycles with two host atoms on wrong sites weren't tried, so the barrier is an upper bound."]}, "run_times": ["r²SCAN relaxation of the perfect supercell, in our DFT code (108 atoms): 32 s on 16 vCPUs (AMD EPYC).", "r²SCAN single points at the full cutoff, on the fine mesh with a search for lower electronic states, and on the coarse mesh, in our DFT code, 6 runs (107 to 108 atoms): 1,017 to 2,491 s each on 16 vCPUs (AMD EPYC, Intel Xeon).", "single points in PBEsol, RPBE, optB86b-vdW, in our DFT code, 4 runs (107 to 108 atoms): 93 to 4,972 s each on 8 vCPUs (AMD EPYC, Intel Xeon).", "relaxations of a reference crystal or molecule in each functional, in our DFT code, 8 runs (1 to 4 atoms): 4 to 18 s each on 8 vCPUs (AMD EPYC).", "a search for forms and paths with the learned potential PET-OMat-S 1.0, which only proposes structures (107 atoms): 567 s on 8 vCPUs (Intel Xeon).", "a stretch of the search for the lowest path, which is many r²SCAN relaxations and elastic bands, in our DFT code (107 atoms): 853 s on 16 vCPUs (AMD EPYC).", "r²SCAN single points at the full cutoff, on the fine mesh with a search for lower electronic states, and on the coarse mesh, in our DFT code (107 atoms): 534 s on 32 vCPUs (AMD EPYC).", "a search for single sites' forms with the learned potential PET-OMat-S 1.0, which only proposes structures, 2 runs (107 to 108 atoms): 32 to 195 s each on 4 vCPUs (AMD EPYC).", "r²SCAN relaxations of one site, in our DFT code, 2 runs (107 to 108 atoms): 54 to 80 s each on 8 vCPUs (AMD EPYC, Intel Xeon)."]}